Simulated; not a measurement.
{"formula": "Ag3Sn", "space_group": "Pmmn", "property": "relaxed structure and formation energy", "method": {"name": "r²SCAN", "program": "dft", "known_error": "On alloys and other crystals with few anions or none in our tests, it missed measured formation enthalpies by 0.05 eV per atom and volumes by 1.5% on average."}, "notes": ["A learned potential took the relaxation's first steps, and DFT finished it. No distortion of lower symmetry was looked for, except any that an order of spins or orbitals brings, so the crystal may be unstable against one.", "The values with spin–orbit coupling rest on a further run, with no atom moved. All the others leave it out.", "The hull is built from a list of measured and predicted phases of these elements, in the same method. Most of those were relaxed by a learned potential and then loosely by DFT, which in a few left the potential's cell as it was.", "In our tests the cohesive energies of 22 transition metals missed by 0.4 eV per atom on average, and a compound carries its elements' errors in proportion.", "The states at the Fermi level are averaged over about 0.1 eV.", "A label such as Ag1 counts that element's sites, in the structure's order.", "The formation energy is relative to fcc Ag and grey Sn.", "r²SCAN puts grey tin, the reference for Sn, about 0.1 eV per atom too far below white tin, the metal (against the real difference in Mehl et al., arXiv:2010.07168). So a metal's formation energy can be about 0.1 eV too high for each Sn atom, as our fit to measured intermetallics also finds, with a wide scatter. That changes its energy above the hull only where elemental Sn is a competing phase."], "structure": {"origin_choice": 2, "cell": {"a": 4.802, "b": 6.005, "c": 5.22}, "sites": [["Ag", "2a", 0.25, 0.25, 0.1736], ["Ag", "4e", 0.25, 0.0004, 0.6623], ["Sn", "2b", 0.25, 0.75, 0.1676]], "relaxed_in": "r²SCAN", "before_relaxation": {"source": "a measured one from the Crystallography Open Database", "space_group": "Pmmn", "origin_choice": 2, "cell": {"a": 4.78, "b": 5.968, "c": 5.184}, "sites": [["Ag", "2a", 0.25, 0.25, 0.1723], ["Ag", "4e", 0.25, 0, 0.6631], ["Sn", "2b", 0.25, 0.75, 0.1687]]}}, "values": {"formation_energy_eV_per_atom": 0.019, "energy_above_hull_meV_per_atom": 19, "cohesive_energy_eV_per_atom": 2.95, "band_gap_eV": 0.0, "states_at_fermi_level_per_eV_per_atom": 0.26, "unenhanced_sommerfeld_coefficient_mJ_per_K2_per_mol_of_atoms": 0.62, "density_g_per_cm3": 9.76, "volume_Å3_per_atom": 18.81, "magnetic_order": "none", "formation_energy_with_spin_orbit_eV_per_atom": 0.021, "band_gap_with_spin_orbit_eV": 0.0, "states_at_fermi_level_with_spin_orbit_per_eV_per_atom": 0.26, "dimensions_of_bonding": 3, "is_polar": false, "nearest_neighbours_Å": {"Ag–Ag": 2.94, "Ag–Sn": 2.97}, "neighbours": {"Ag1": "8 Ag (6 at 2.96 and 2 at 3.06 Å) and 4 Sn (2 at 2.99 and 2 at 3.00 Å) [anticuboctahedron]", "Ag2": "8 Ag at 2.94 to 3.06 Å and 4 Sn (2 at 2.97, 1 at 2.99 and 1 at 3.04 Å) [anticuboctahedron]", "Sn": "12 Ag at 2.97 to 3.04 Å [anticuboctahedron]"}, "lowest_mixture_of_other_formulas": [{"formula": "Ag", "share_of_atoms": 0.75}, {"formula": "Sn", "share_of_atoms": 0.25}], "energy_above_that_mixture_meV_per_atom": 19}, "measured": ["Measured at an unlisted temperature: a = 4.780 Å, b = 5.968 Å and c = 5.184 Å (Fairhurst and Cohen, Acta Crystallographica B, 1972; COD 9011118). The relaxed volume is 1.8% larger. In the measured cell, the relaxed fractional coordinates put every atom within 0.01 Å of its measured place.", "The measured enthalpy of formation is −0.0486 eV per atom, extrapolated from measurements at 327 to 427 K, at 298 K, by electromotive force measurements, taken here to be of the form with space group Pmmn (Voronin and Osadchii, Geochemistry International, 2025).", "The measured isotropic Young's modulus is 75 GPa, by nanoindentation, on a layer in a solder joint (Song et al., Nanomaterials, 2020).", "The measured standard entropy is 46.88 J/(K·mol of atoms), extrapolated from measurements at 327 to 427 K, at 298 K, by electromotive force measurements (Voronin and Osadchii, Geochemistry International, 2025).", "A measured enthalpy of formation is usually for about 298 K, and from the elements in their standard states. It includes zero-point motion and the heat that the compound and its elements take up from 0 K, which a calculated formation energy leaves out.", "Measured: band gap 0 eV (a metal, no gap).", "Measured: density 9.83 g/cm³ (aged filings).", "Measured: density 9.93 g/cm³ (Cu3Ti type (oP8)).", "Measured: formation enthalpy -16.7 kJ/mol, or -0.0433 eV/atom (ε, 298 K, nominal composition Ag0.744Sn0.256, tin solution calorimetry).", "Measured: formation enthalpy -16.8 kJ/mol (298 K).", "Measured: formation enthalpy -16.7 kJ/mol (ε, 298 K, nominal composition Ag0.744Sn0.256, tin solution calorimetry).", "Measured: volume 18.49 Å³/atom (diffraction)."], "notes_on_the_results": {"notes": ["Another structure of this formula, one built by analogy in space group Cmcm, lies 1 meV per atom below the crystal, which counts as a tie, and has nearly the same volume.", "The relaxed crystal is itself among the listed phases, one from the Materials Project, and the Materials Project or the COD lists a sample in its space group.", "No lower state came from starting with parallel spins."]}, "run_times": {"relaxation_and_ground_state": ["r²SCAN single point, 5 runs (8 atoms): from 7 s (200 k-points, light settings) to 37 s (200 k-points, spin-polarised, light settings) on 4 vCPUs, summing to 2.1 min.", "r²SCAN relaxation, 2 runs (8 atoms, 6 steps): 23 s (252 k-points) and 83 s (560 k-points) on 16 vCPUs (Intel Xeon).", "r²SCAN single point with band energies (8 atoms, 300 k-points, bands at 270 k-points): 11 s on 16 vCPUs (AMD EPYC).", "r²SCAN single point with density of states (8 atoms, 128 k-points, 1,024-point k-mesh for the density of states): 17 s on 4 vCPUs (AMD EPYC).", "r²SCAN+SOC single point with density of states (8 atoms, 128 k-points, 1,024-point k-mesh for the density of states): 2.6 min on 16 vCPUs (AMD EPYC).", "Together these used 82 vCPU-minutes."]}}